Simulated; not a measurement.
{"formula": "YFe4Si6", "space_group": "I-42m", "property": "relaxed structure and formation energy", "method": {"name": "r²SCAN", "program": "dft", "known_error": "On magnetic metals in our tests, it missed measured formation enthalpies by 0.08 eV per atom and volumes by 2% on average. Its competing phases and elements may have used any of our builds. Put on one zero, their energies agreed within 0.13 meV per atom in nine of ten, but about one magnetic run in fifty ended in another state."}, "notes": ["A learned potential took the relaxation's first steps, and DFT finished it. No distortion of lower symmetry was looked for, except any that an order of spins or orbitals brings, so the crystal may be unstable against one.", "The hull is built from a list of measured and predicted phases of these elements, in the same method. Most of those were relaxed by a learned potential and then loosely by DFT, which in a few left the potential's cell as it was.", "In our tests the cohesive energies of 22 transition metals missed by 0.4 eV per atom on average, and a compound carries its elements' errors in proportion.", "A label such as Si1 counts that element's sites, in the structure's order.", "The formation energy is relative to hcp Y (ferromagnetic in r²SCAN, unlike the real metal; the moments lower that metal by about 40 meV per Y atom), ferromagnetic bcc Fe and diamond Si.", "Our list of phases has no other structure of this formula, so none was compared.", "r²SCAN puts the magnetic metals Cr, Fe and Co too low in energy beside many of their compounds, so one that has been made can seem unstable, most of all where that element is among its competing phases. In our tests, the formation energies of CoSb, Co₂P, Zr₂Co, HfCo₂, FeGe, FeSi and Cr₃Si lay about 0.1 to 0.2 eV per atom above measured ones, but those of Pt's alloys with Cr or Fe (CrPt₃, FePt, FePt₃ and Fe₃Pt) lay about as far below.", "r²SCAN can give a metal moments that are too large, or that the real one lacks, and can choose the wrong order."], "caution": "Some of these results are doubtful; see the notes after them.", "values": {"formation_energy_eV_per_atom": -0.303, "energy_above_hull_meV_per_atom": 115, "cohesive_energy_eV_per_atom": 4.92, "band_gap_eV": 0.0, "states_at_fermi_level_per_eV_per_atom": 0.04, "unenhanced_sommerfeld_coefficient_mJ_per_K2_per_mol_of_atoms": 0.08, "density_g_per_cm3": 5.29, "volume_Å3_per_atom": 13.73, "magnetic_order": "antiferromagnetic", "kind_of_order_is_decided_in_this_method": true, "net_moment_μB_per_formula_unit": 0.0, "dimensions_of_bonding": 3, "is_polar": false, "nearest_neighbours_Å": {"Fe–Si": 2.19, "Y–Fe": 2.98}, "neighbours": {"Y": "4 Fe at 2.98 Å and 12 Si (4 at 2.98, 4 at 3.01 and 4 at 3.14 Å)", "Fe": "6 Si at 2.19 to 2.42 Å, 3 Fe (2 at 2.45 and 1 at 2.74 Å) and 1 Y at 2.98 Å", "Si1": "4 Fe at 2.38 Å, 4 Si at 2.75 Å and 2 Y at 3.01 Å", "Si2": "4 Fe (1 at 2.19, 2 at 2.29 and 1 at 2.42 Å), 2 Si at 2.75 Å and 2 Y at 2.98 and 3.14 Å"}, "lowest_mixture_of_other_formulas": [{"formula": "FeSi2", "space_group": "Cmce", "share_of_atoms": 0.545, "formation_energy_eV_per_atom": -0.284, "structure_is_from": "the Materials Project"}, {"formula": "YFe2Si2", "space_group": "I4/mmm", "share_of_atoms": 0.455, "formation_energy_eV_per_atom": -0.578, "structure_is_from": "the Materials Project"}], "energy_above_that_mixture_meV_per_atom": 115}, "structure": {"cell": {"a": 6.013, "c": 8.356}, "sites": [["Y", "2a", 0, 0, 0], ["Fe", "8i", 0.1612, 0.1612, 0.4106], ["Si", "4c", 0, 0.5, 0], ["Si", "8i", 0.1871, 0.1871, 0.6987]], "relaxed_in": "r²SCAN", "before_relaxation": {"source": "a calculated one from the Open Quantum Materials Database", "space_group": "I-42m", "cell": {"a": 6.033, "c": 8.379}, "sites": [["Y", "2a", 0, 0, 0], ["Fe", "8i", 0.163, 0.163, 0.4115], ["Si", "4c", 0, 0.5, 0], ["Si", "8i", 0.187, 0.187, 0.6985]]}}, "notes_on_the_results": {"notes": ["The states at the Fermi level are averaged over about 0.1 eV. Its bands overlap so little that this average may be what gives it most of them, so they and the Sommerfeld coefficient are only rough.", "In its magnetic order, a distortion shifts atoms by up to 0.03 Å, which is averaged out in the structure that is given.", "Any gap is under 0.05 eV, as the valence and conduction bands touch or nearly do."]}, "run_times": {"relaxation_and_ground_state": ["The learned potential PET-OMat, first guess at the structure, which DFT may not use (11 atoms): 9 s on 4 vCPUs (AMD EPYC).", "r²SCAN single point, 6 runs (11 atoms): from 11 s (75 k-points, spin-polarised) to 30 s (192 k-points, spin-polarised, light settings) on 4 vCPUs (AMD EPYC), summing to 2.0 min.", "r²SCAN single point, 12 runs (spin-polarised): from 11 s (22 atoms, 96 k-points, light settings) to 73 s (44 atoms, 96 k-points, light settings) on 16 vCPUs (AMD EPYC), summing to 4.4 min.", "r²SCAN relaxation, 4 runs (spin-polarised): from 17 s (11 atoms, 7×7×7 k-mesh, 5 steps) to 52 s (11 atoms, 6×6×6 k-mesh, 8 steps) on 16 vCPUs (AMD EPYC), summing to 2.2 min.", "r²SCAN single point (11 atoms, 6×6×6 k-mesh, spin-polarised, light settings): 97 s on 4 vCPUs (AMD EPYC).", "r²SCAN single point, 3 runs (22 atoms, 108 k-points, spin-polarised, light settings): 32 to 73 s each on 16 vCPUs (AMD EPYC), summing to 2.3 min.", "r²SCAN single point with band energies, 3 runs (22 atoms, 300 k-points, spin-polarised): from 43 s (bands at 12 k-points) to 82 s (bands at 145 k-points) on 16 vCPUs (AMD EPYC), summing to 2.8 min.", "Together these used 3.4 vCPU-hours."]}}